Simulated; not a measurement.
{"formula": "Na2Ga2SiS6", "space_group": "Fdd2", "property": "spin–orbit splittings at the band edges", "method": {"name": "r²SCAN with spin–orbit coupling", "program": "dft", "known_error": "In our tests on 11 semiconductors with no atom heavier than tellurium, r²SCAN's split-off energies were typically 5% under the measured ones (in Carrier and Wei, arXiv:cond-mat/0403409), while its gaps are usually too narrow, and its spin splittings have had only one test against measurement (Sakano et al., arXiv:1205.3005)."}, "notes": ["The bands, and so the gap, were made self-consistent with spin–orbit coupling, with no atom moved.", "The remaining notes are on the crystal's structure and ground state.", "The gap in r²SCAN is typically 20 to 30% too narrow, by our tests."], "structure": {"cell": {"a": 12.517, "b": 22.257, "c": 7.327}, "sites": [["Na", "16b", 0.0839, 0.209, 0], ["Ga", "16b", 0.1052, 0.1183, 0.5372], ["Si", "8a", 0, 0, 0.2518], ["S", "16b", 0.0514, 0.4278, 0.584], ["S", "16b", 0.0692, 0.3594, 0.0683], ["S", "16b", 0.1161, 0.2739, 0.6671]], "relaxed_in": "r²SCAN", "starting_structure": "a guess, made by putting other elements into another crystal's structure, and relaxing or resizing it with learned potentials"}, "values": {"r²SCAN_gap_without_the_coupling_eV": 3.4, "r²SCAN_gap_with_the_coupling_eV": 3.4, "valence_top_at": "Γ", "conduction_bottom_at": "Γ", "valence_spin_splitting_meV": 0, "valence_spin_splitting_coefficient_α_eV_Å": "under 0.05", "conduction_spin_splitting_meV": 0, "conduction_spin_splitting_coefficient_α_eV_Å": "under 0.05"}, "measured": ["Measured: band gap 3.93 eV (orthorhombic)."], "ground_state": {"method": "r²SCAN", "program": "dft", "energy_above_hull_meV_per_atom": 0, "magnetic_order": "none"}, "notes_on_the_results": {"notes": ["Without the coupling, neither edge is a threefold level that lies clear of the other bands, so no split-off energy is given.", "Spins at the valence edge: the band's two branches lie within 1 meV of each other. Near Γ they have no splitting that is linear in k, or one with a coefficient under 0.05 eV Å. The fit gives about 0.019, which is too small to be resolved here.", "Spins at the conduction edge: the band's two branches lie within 1 meV of each other. Near Γ they have no splitting that is linear in k, or one with a coefficient under 0.05 eV Å. The fit gives about 0.017, which is too small to be resolved here."]}, "run_times": {"this_property": ["r²SCAN+SOC single point with band energies (22 atoms, 20 k-points, with a search for the band edges over many further k-points): 1.7 min on 16 vCPUs (Intel Xeon)."]}}